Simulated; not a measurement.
{"material": "amorphous B₄₈C₃₇H₁₅ at 2.484 g/cm³", "nominal_atomic_percent": {"B": 48.0, "C": 37.0, "H": 15.0}, "how_its_cells_were_made": "Learned potentials (NEPs) cooled 6 melts of about 113 atoms (starting temperature 3400 to 3800 K) at 120 to 510 K/ps, at the stated density. Of several coolings of each, the amorphous one of lowest energy was annealed by the learned potential PET-MAD. The amorphous ones were 6 from NEP89. VASP, in r²SCAN+rVV10 without spin, then relaxed each glass's atoms at 0 K. Springs hindered gas molecules from forming while it was hot. The density is an input. So fast a quench leaves far more dangling bonds than a real film has, and the composition may really crystallise or unmix.", "cell": "Number 5 of 6. One cell's values scatter about the glass's.", "atoms_in_the_cell": {"B": 53, "C": 41, "H": 17}, "structure": {"method": "A learned potential's quench, last relaxed in r²SCAN+rVV10 by our DFT code.", "cubic_cell_side_angstrom": 8.978, "positions_angstrom": {"B": [[4.1, 1.73, 8.33], [0.89, 5.25, 3.97], [2.47, 4.57, 7.58], [0.76, 8.37, 0.15], [2.43, 8.02, 0.58], [4.67, 6.34, 5.5], [7.4, 4.69, 8.92], [3.85, 5.7, 0.44], [0.81, 8.27, 2.68], [6.12, 3.23, 6.97], [4.77, 3.37, 8.41], [2.85, 7.16, 3.86], [1.25, 4.33, 1.22], [8.74, 2.04, 8.62], [0.97, 2.15, 2.75], [4.11, 2.01, 1.01], [6.02, 3.06, 2.21], [1.2, 0.18, 5.87], [5.67, 1.49, 6.9], [7.23, 8.77, 5.82], [2.13, 0.48, 8.46], [1.21, 8.1, 4.34], [8.64, 8.01, 6.74], [2.07, 0.56, 2.62], [0.5, 3.55, 8.33], [8.68, 0.22, 3.48], [7.49, 0.75, 2.16], [1.35, 6.71, 3.18], [3.74, 4.73, 2.68], [8.93, 6.65, 4.38], [8.55, 2.04, 6.96], [2.1, 4.99, 5.26], [7.01, 2.01, 7.95], [6.77, 6.22, 0.55], [7.95, 7.58, 0.59], [8.47, 3.25, 0.91], [2.19, 3.41, 8.95], [5.43, 4.16, 4.48], [2.55, 5.43, 3.66], [4.92, 6.67, 2.23], [5.5, 0.43, 2.72], [2.37, 0.45, 4.46], [3.13, 4.24, 1.18], [0.62, 5.71, 5.62], [0.97, 7.16, 1.46], [0.4, 0.79, 2.06], [5.9, 6.71, 3.96], [5.07, 0.67, 0.15], [4.49, 6.94, 8.35], [2.33, 1.91, 3.68], [1.98, 6.5, 6.23], [8.08, 5.81, 1.48], [3.69, 3.07, 5.92]], "C": [[7.63, 5.15, 3.0], [5.24, 7.99, 3.32], [2.33, 0.29, 6.93], [4.57, 2.54, 7.03], [3.59, 4.3, 8.67], [8.95, 0.76, 0.54], [0.61, 5.74, 0.91], [3.25, 8.7, 1.84], [8.43, 5.15, 6.42], [4.5, 0.56, 1.57], [8.84, 4.28, 3.32], [4.37, 3.03, 4.55], [2.62, 1.88, 0.04], [0.67, 7.34, 5.68], [4.22, 3.11, 2.13], [5.2, 5.28, 3.15], [5.75, 0.21, 6.1], [8.84, 7.41, 8.2], [2.4, 3.8, 6.19], [3.18, 6.26, 5.11], [6.54, 0.57, 8.72], [3.84, 7.69, 2.83], [2.96, 6.79, 8.73], [5.29, 6.54, 0.66], [8.65, 4.86, 7.84], [6.3, 4.28, 5.71], [2.0, 6.09, 7.77], [6.3, 3.56, 8.53], [6.95, 3.24, 0.85], [7.13, 1.78, 4.33], [6.5, 1.63, 2.97], [7.52, 0.12, 0.79], [5.17, 6.46, 6.98], [8.69, 0.66, 6.17], [7.91, 0.58, 4.72], [0.54, 6.05, 8.36], [0.41, 3.45, 2.17], [7.43, 6.12, 4.24], [3.56, 2.84, 3.4], [6.32, 4.42, 2.95], [7.34, 5.19, 5.57]], "H": [[1.57, 3.1, 6.18], [5.11, 5.39, 7.23], [7.5, 7.56, 6.07], [2.9, 1.15, 6.6], [6.44, 2.06, 5.11], [7.81, 2.62, 4.29], [6.59, 8.78, 7.95], [8.57, 3.66, 4.17], [6.25, 6.63, 7.05], [3.02, 8.43, 6.81], [1.16, 2.33, 4.06], [5.26, 0.31, 5.14], [5.16, 8.46, 6.64], [4.95, 2.1, 4.56], [3.48, 0.13, 4.74], [8.52, 2.95, 6.21], [2.51, 1.65, 1.12]]}}, "density": {"method": "It's an input.", "g_per_cm3": 2.48}, "pressure": {"method": "The static pressure at that density, in r²SCAN+rVV10 by our DFT code.", "known_error": "It was within 1.5 GPa of VASP's in 19 films. It depends on the quench, and isn't a prediction of a deposited film's stress.", "caution": "Some of these results are doubtful; see the notes after them.", "gpa": 10.8, "notes_on_the_results": {"caution": ["At this density the quenched network is strongly compressed, so the values below aren't those of a film that is free of stress."]}}, "thermal_conductivity": {"method": "Calculated by the harmonic theory of Allen and Feldman, in r²SCAN+rVV10 without spin, by our plane-wave PAW DFT code. That relaxed the cell's atoms again at its volume, to 0.003 eV/Å, and found its force constants by perturbation theory, at 500 eV and the k-point (¼, ¼, ¼). They were interpolated to 4×4×4 wavevectors, with the long-ranged forces of the Born charges. A mode's diffusivity sums its couplings to the others by the heat flux, and we gave that sum's delta function a Gaussian's standard deviation of 2.3 meV, which is four spacings of the lower half of the modes. The modes have Bose–Einstein statistics, and the structure is frozen at every temperature. Anharmonicity, the long free paths of sound waves, any electrons' heat and a film's interfaces are left out.", "known_error": "It failed its check, and can read far too low. For 17 films of silicon nitride, silicon and carbon at room temperature, it gave a median 0.7 of the measured value, and 0.4 to 1.0 for eight in ten. It told them apart no better than one constant does. Hydrogenated silicon came out at a third of the measured value, and a bulk diamond-like carbon at under a tenth. Three carbon films read 0.8 to 1.5 at room temperature, and 0.4 to 0.9 at 100 K.", "cautions": ["Some of these results are doubtful; see the notes after them."], "at_300_k_w_per_m_k": 1.65, "along_x_y_and_z_at_300_k_w_per_m_k": [1.74, 1.4, 1.81], "by_temperature_w_per_m_k": {"100 K": 0.441, "150 K": 0.802, "200 K": 1.14, "250 K": 1.42, "300 K": 1.65, "400 K": 1.98, "500 K": 2.18, "600 K": 2.32}, "notes_on_the_results": {"cautions": ["In this cell, halving or doubling the Gaussian changes the value at 100 K by 26%."]}}, "dielectric_response": {"method": "Perturbation theory in r²SCAN+rVV10 by our DFT code, on a shifted 2×2×2 mesh, with the ions' part from the harmonic modes at Γ. One soft mode can dominate that part in a cell.", "known_error": "These weren't checked against measurements, and defect levels in a quenched cell's gap can inflate them. In 16 cells the electronic constant was a median 7% above that of a method in VASP, and the static one 11%.", "electronic_dielectric_constant": 12.4, "static_dielectric_constant": 16.9, "mean_born_charges_e": {"B": 0.78, "C": -1.02, "H": 0.03}}, "run_times": ["r²SCAN+rVV10 relaxation, perturbation theory with a field and Allen–Feldman sums in our DFT code (111 atoms): 371 s on 16 vCPUs (AMD EPYC)."]}